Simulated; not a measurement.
{"formula": "Nb2S", "space_group": "P4/nmm", "property": "surface energy and work function", "of": {"face": "(0 0 1)", "termination": "S, with Nb at 0.92 Å beneath it as cut"}, "method": {"name": "r²SCAN+rVV10 on a slab", "program": "dft", "known_error": "In our r²SCAN tests, work functions were 0.2 eV too low on average and up to 0.7 (37 faces of 16 crystals), and five elements' mean surface energies within 21% of measurement; compounds' are untested."}, "notes": ["The surface stress is rough: in our test on one face of a metal, it went from 0.8 to 1.9 N/m with the mesh and the thickness.", "The cut breaks only long contacts, 18.0 Nb–S (3.32 Å) per nm², for the two new faces together.", "The slab is bare and stoichiometric. A learned potential (PET-OMat) chose its cut and starting positions, from which r²SCAN+rVV10 relaxed it. A reconstruction may have been missed, and no other thickness was tried."], "caution": "Some of these results are doubtful; see the notes after them.", "values": {"surface_energy_J_per_m2": 0.35, "work_function_eV": 4.17, "tensile_surface_stress_averaged_over_directions_N_per_m": 0.5, "outer_atoms_move_out_from_slab_middle_A": {"S": 0.01}}, "structure": {"origin_choice": 2, "cell": {"a": 3.337, "c": 9.249}, "sites": [["Nb", "2c", 0.25, 0.25, 0.0832], ["Nb", "2c", 0.25, 0.25, 0.729], ["S", "2c", 0.25, 0.25, 0.3704]], "relaxed_in": "r²SCAN+rVV10", "starting_structure": "a guess, made by putting other elements into a structure that a learned potential had relaxed, and scaling its cell", "slab": {"atoms": 12, "thickness_A": 18.5, "surface_cell": {"a": 3.34, "b": 3.34, "gamma": 90.0}}}, "ground_state": {"method": "r²SCAN+rVV10", "program": "dft", "energy_above_hull_meV_per_atom": 33, "magnetic_order": "none"}, "notes_on_the_results": {"notes": ["The atoms of so soft a crystal can stay where the learned potential left them, with forces under the limit, so the outer atoms' moves are unsure.", "The remaining notes are on the crystal's structure and ground state.", "The crystal's relaxation moved far from the starting structure.", "Another structure of this formula, one built by analogy in space group C2/m, lies 9 meV per atom below the crystal."]}, "run_times": {"this_property": ["The learned potential PET-OMat, first guess at the structure, which DFT may not use (6 atoms): 6 s on 4 vCPUs (AMD EPYC).", "The learned potential PET-OMat, screening and relaxations of candidate slabs (at most 112 atoms, 13 faces): 1.8 min on 16 vCPUs (AMD EPYC).", "r²SCAN+rVV10 relaxation in a fixed cell (12 atoms, 121 k-points, cell with vacuum, 4 steps): 11 s on 16 vCPUs (Intel Xeon).", "r²SCAN+rVV10 single point, 2 runs: 8 s (6 atoms, 2,312 k-points) and 13 s (12 atoms, 289 k-points, cell with vacuum) on 16 vCPUs (Intel Xeon).", "Together these used 37 vCPU-minutes."]}}